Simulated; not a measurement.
{"material": "amorphous Fe₅₁Co₃₄Ta₁₅", "nominal_atomic_percent": {"Co": 34.0, "Fe": 51.0, "Ta": 15.0}, "how_its_cells_were_made": "The learned potential PET-OMat-S 1.0 cooled 4 melts of about 100 atoms (starting temperature 1800 to 2200 K) at 14 to 17 K/ps, with its pressure corrected to DFT's, to 45% of their starting temperature, and then to 300 K in a few ps. VASP, in r²SCAN at one k-point, with collinear spin from a ferromagnetic start, then relaxed each glass's atoms and volume at 0 K. So fast a quench leaves more disorder than a real glass has, and the composition may really crystallise or unmix.", "cell": "Number 2 of 4. One cell's values scatter about the glass's.", "atoms_in_the_cell": {"Co": 35, "Fe": 52, "Ta": 15}, "structure": {"method": "A learned potential's quench, relaxed in r²SCAN by VASP.", "cubic_cell_side_angstrom": 10.824, "positions_angstrom": {"Co": [[7.21, 5.49, 0.43], [9.5, 2.29, 7.77], [8.98, 4.44, 6.48], [7.38, 6.18, 6.9], [1.03, 9.99, 0.23], [7.28, 8.5, 7.17], [9.71, 2.9, 10.06], [5.88, 2.48, 8.87], [2.88, 4.95, 9.39], [7.08, 0.39, 0.85], [1.65, 0.83, 4.33], [7.4, 4.41, 2.85], [8.19, 3.02, 4.49], [2.36, 10.12, 6.01], [2.31, 6.15, 0.53], [6.58, 1.23, 5.14], [7.44, 3.11, 0.4], [7.81, 9.75, 5.12], [5.72, 10.73, 3.46], [1.9, 8.19, 9.67], [0.91, 9.11, 2.91], [9.29, 7.87, 5.81], [3.82, 7.5, 5.05], [5.41, 3.97, 1.72], [10.33, 1.81, 4.2], [0.26, 0.56, 6.8], [4.06, 7.11, 9.49], [0.85, 4.25, 10.66], [0.06, 6.77, 3.81], [6.49, 4.63, 5.54], [0.07, 0.53, 2.32], [7.03, 6.76, 2.41], [1.29, 2.87, 2.98], [6.73, 0.25, 7.44], [10.47, 4.48, 8.37]], "Fe": [[5.24, 4.41, 10.15], [9.08, 10.0, 7.38], [4.06, 0.88, 4.99], [9.2, 8.21, 3.33], [1.05, 2.52, 8.64], [1.73, 5.24, 4.74], [4.97, 4.92, 7.9], [4.73, 10.39, 1.39], [3.03, 8.45, 1.19], [5.7, 8.5, 0.19], [5.65, 0.18, 9.82], [3.5, 2.62, 9.0], [6.67, 2.01, 2.56], [2.31, 10.81, 1.91], [4.09, 5.08, 5.5], [6.7, 7.64, 4.75], [10.22, 4.41, 4.12], [10.8, 6.03, 6.35], [2.54, 6.97, 3.0], [10.32, 8.83, 9.73], [3.1, 3.61, 0.59], [3.66, 9.63, 10.03], [1.48, 7.98, 5.16], [5.29, 2.08, 0.33], [3.23, 9.66, 3.74], [5.21, 7.09, 6.95], [9.63, 9.55, 1.24], [6.5, 6.8, 9.31], [3.25, 1.02, 10.68], [8.41, 5.97, 4.57], [0.87, 5.02, 2.13], [7.89, 1.4, 9.26], [1.87, 0.06, 8.72], [5.33, 5.83, 3.69], [0.71, 6.31, 9.2], [4.18, 0.3, 7.88], [10.5, 9.97, 4.87], [3.31, 4.56, 2.91], [7.33, 2.73, 6.88], [10.31, 0.44, 9.17], [4.88, 8.2, 2.93], [9.54, 5.27, 10.69], [5.34, 3.23, 4.08], [9.31, 0.91, 0.48], [5.51, 9.01, 8.51], [9.25, 5.84, 2.21], [3.28, 8.78, 7.65], [8.86, 1.04, 5.87], [8.45, 7.52, 0.48], [2.84, 3.03, 4.81], [2.43, 1.57, 6.76], [2.54, 4.0, 7.13]], "Ta": [[0.29, 7.42, 1.07], [3.78, 1.85, 2.53], [9.56, 3.15, 1.9], [9.16, 7.04, 8.39], [7.16, 9.15, 2.15], [0.38, 3.12, 6.05], [8.55, 0.46, 3.25], [7.87, 9.53, 9.75], [0.54, 8.75, 7.41], [0.97, 1.82, 0.39], [4.82, 2.65, 6.59], [7.75, 4.33, 8.87], [2.54, 6.45, 7.25], [4.67, 6.27, 1.09], [5.23, 9.59, 5.82]]}}, "density": {"method": "The volume that VASP's r²SCAN gave after the learned potential's quench.", "known_error": "Against 31 measured amorphous metals it was 3% high on average, and its root-mean-square error in a change was 9%.", "g_per_cm3": 10.1}}